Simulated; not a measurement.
{"formula": "Sc6Ag5Ga", "space_group": "Cmmm", "property": "relaxed structure and formation energy", "method": {"name": "r²SCAN", "program": "dft", "known_error": "On alloys and other crystals with few anions or none in our tests, it missed measured formation enthalpies by 0.05 eV per atom and volumes by 1.5% on average. Its competing phases and elements may have used any of our builds. Put on one zero, their energies agreed within 0.13 meV per atom in nine of ten, but about one magnetic run in fifty ended in another state."}, "notes": ["A learned potential took the relaxation's first steps, and DFT finished it. No distortion of lower symmetry was looked for, except any that an order of spins or orbitals brings, so the crystal may be unstable against one.", "The hull is built from a list of measured and predicted phases of these elements, in the same method. Most of those were relaxed by a learned potential and then loosely by DFT, which in a few left the potential's cell as it was.", "In our tests the cohesive energies of 22 transition metals missed by 0.4 eV per atom on average, and a compound carries its elements' errors in proportion.", "The states at the Fermi level are averaged over about 0.1 eV.", "A label such as Sc1 counts that element's sites, in the structure's order.", "The formation energy is relative to hcp Sc (ferromagnetic in r²SCAN, unlike the real metal; the moments lower that metal by about 40 meV per Sc atom), fcc Ag and α-Ga.", "Our list of phases has no other structure of this formula, so none was compared."], "values": {"formation_energy_eV_per_atom": -0.342, "energy_above_hull_meV_per_atom": 5, "cohesive_energy_eV_per_atom": 3.79, "band_gap_eV": 0.0, "states_at_fermi_level_per_eV_per_atom": 0.66, "unenhanced_sommerfeld_coefficient_mJ_per_K2_per_mol_of_atoms": 1.56, "density_g_per_cm3": 6.16, "volume_Å3_per_atom": 19.76, "magnetic_order": "none", "dimensions_of_bonding": 3, "is_polar": false, "nearest_neighbours_Å": {"Sc–Ga": 2.93, "Sc–Ag": 2.94}, "neighbours": {"Sc1": "2 Ga at 2.94 Å, 6 Ag (2 at 2.95, 2 at 2.96 and 2 at 2.97 Å) and 6 Sc (1 at 3.37, 4 at 3.39 and 1 at 3.45 Å)", "Sc2": "1 Ga at 2.93 Å, 7 Ag (1 at 2.94, 5 at 2.95 and 1 at 2.96 Å) and 6 Sc at 3.39 to 3.43 Å", "Ag1": "8 Sc (4 at 2.94 and 4 at 2.96 Å), 2 Ga at 3.41 Å and 4 Ag at 3.41 Å", "Ag2": "8 Sc (4 at 2.95, 2 at 2.96 and 2 at 2.97 Å) and 6 Ag (2 at 3.39 and 4 at 3.41 Å)", "Ag3": "8 Sc at 2.95 Å, 4 Ag (2 at 3.38 and 2 at 3.41 Å) and 2 Ga at 3.42 Å", "Ga": "8 Sc (4 at 2.93 and 4 at 2.94 Å) and 6 Ag (2 at 3.41 and 4 at 3.42 Å)"}, "lowest_mixture_of_other_formulas": [{"formula": "ScAg", "space_group": "Pm-3m", "share_of_atoms": 0.667, "formation_energy_eV_per_atom": -0.266, "structure_is_from": "the Materials Project"}, {"formula": "Sc3Ga2", "space_group": "I4/mcm", "share_of_atoms": 0.208, "formation_energy_eV_per_atom": -0.643, "structure_is_from": "the Materials Project"}, {"formula": "ScAg2", "space_group": "I4/mmm", "share_of_atoms": 0.125, "formation_energy_eV_per_atom": -0.292, "structure_is_from": "the Materials Project"}], "energy_above_that_mixture_meV_per_atom": 5}, "structure": {"cell": {"a": 4.812, "b": 14.45, "c": 6.818}, "sites": [["Sc", "4k", 0, 0, 0.2531], ["Sc", "8n", 0, 0.3348, 0.2509], ["Ag", "2b", 0.5, 0, 0], ["Ag", "4i", 0, 0.1674, 0], ["Ag", "4j", 0, 0.1678, 0.5], ["Ga", "2c", 0.5, 0, 0.5]], "relaxed_in": "r²SCAN", "before_relaxation": {"source": "a calculated one from the Alexandria database", "space_group": "Cmmm", "cell": {"a": 4.817, "b": 14.452, "c": 6.922}, "sites": [["Sc", "4k", 0, 0, 0.2522], ["Sc", "8n", 0, 0.3352, 0.2507], ["Ag", "2b", 0.5, 0, 0], ["Ag", "4i", 0, 0.1679, 0], ["Ag", "4j", 0, 0.1664, 0.5], ["Ga", "2c", 0.5, 0, 0.5]]}}, "notes_on_the_results": {"notes": ["The relaxed crystal is itself among the listed phases, one from Alexandria.", "No lower state came from starting with parallel or opposed spins."]}, "run_times": {"relaxation_and_ground_state": ["The learned potential PET-MAD, first guess at the structure, which DFT may not use (12 atoms): 15 s on 4 vCPUs (AMD EPYC).", "r²SCAN single point, 9 runs (12 atoms): from 10 s (160 k-points, light settings) to 40 s (144 k-points, spin-polarised, light settings) on 4 vCPUs (AMD EPYC), summing to 3.9 min.", "r²SCAN single point, 4 runs: from 14 s (12 atoms, 420 k-points) to 24 s (24 atoms, 80 k-points, spin-polarised, light settings) on 16 vCPUs (AMD EPYC), summing to 77 s.", "r²SCAN relaxation (12 atoms, 160 k-points, 4 steps): 12 s on 16 vCPUs (AMD EPYC).", "r²SCAN single point with band energies (12 atoms, 192 k-points, bands at 190 k-points): 16 s on 16 vCPUs (AMD EPYC).", "Together these used 44 vCPU-minutes."]}}